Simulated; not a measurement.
{"formula": "MgSeF6", "space_group": "P2_1/c", "property": "spin–orbit splittings at the band edges", "method": {"name": "r²SCAN with spin–orbit coupling", "program": "dft", "known_error": "In our tests on 11 semiconductors with no atom heavier than tellurium, r²SCAN's split-off energies were typically 5% under the measured ones (in Carrier and Wei, arXiv:cond-mat/0403409), while its gaps are usually too narrow, and its spin splittings have had only one test against measurement (Sakano et al., arXiv:1205.3005)."}, "notes": ["The bands, and so the gap, were made self-consistent with spin–orbit coupling, with no atom moved.", "The crystal has an inversion, which with time reversal keeps every level twofold, so no band's spins are split.", "Coordinates of k are in the reciprocal axes of the conventional cell.", "The remaining notes are on the crystal's structure and ground state.", "The gap of a halide in r²SCAN is typically 25 to 35% too narrow, by our tests."], "values": {"r²SCAN_gap_without_the_coupling_eV": 4.97, "r²SCAN_gap_with_the_coupling_eV": 4.87, "valence_top_at": "near k = (0, 0.29, 0)", "conduction_bottom_at": "zone-boundary point k = (0.5, 0, 0)", "valence_spin_splitting_meV": 0, "valence_spin_splitting_coefficient_α_eV_Å": 0, "conduction_spin_splitting_meV": 0, "conduction_spin_splitting_coefficient_α_eV_Å": 0}, "structure": {"cell": {"a": 5.186, "b": 5.427, "c": 9.134, "beta": 124.51}, "sites": [["Mg", "2a", 0, 0, 0], ["Se", "2d", 0.5, 0, 0.5], ["F", "4e", 0.1425, 0.1945, 0.4463], ["F", "4e", 0.2575, 0.7012, 0.4465], ["F", "4e", 0.3622, 0.0225, 0.2536]], "relaxed_in": "r²SCAN", "starting_structure": "a calculated one from the Alexandria database"}, "ground_state": {"method": "r²SCAN", "program": "dft", "energy_above_hull_meV_per_atom": 129, "magnetic_order": "none"}, "notes_on_the_results": {"notes": ["Without the coupling, neither edge is a threefold level that lies clear of the other bands, so no split-off energy is given."]}, "run_times": {"this_property": ["r²SCAN+SOC single point with band energies (16 atoms, 48 k-points, with a search for the band edges over many further k-points): 9 s on 16 vCPUs (AMD EPYC)."]}}